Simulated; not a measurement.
{"formula": "Ti4GeSi3", "space_group": "P2_1/m", "property": "surface energy and work function", "of": {"face": "(0 0 1)", "terminations": ["half a plane of Ge, with Si at 0.62 Å beneath it as cut", "half a plane of Ge, with Ti at 0.87 Å beneath it as cut"]}, "method": {"name": "r²SCAN on a slab", "program": "dft", "known_error": "In our r²SCAN tests, work functions were 0.2 eV too low on average and up to 0.7 (37 faces of 16 crystals), and five elements' mean surface energies within 21% of measurement; compounds' are untested."}, "notes": ["The surface stress is rough: in our test on one face of a metal, it went from 0.8 to 1.9 N/m with the mesh and the thickness.", "The cut leaves half of one plane on each side, and a face that ends in a whole plane can have very different values.", "The cut breaks 19.1 Ti–Ge (2.57 to 2.83 Å), 16.4 Ti–Si (2.59 to 2.85 Å), 10.9 Ti–Ti (3.28 Å) and 5.5 Ge–Si (2.47 Å) bonds per nm², for the two new faces together.", "The slab's two sides differ, so its energy and stress are their means, and any pair of numbers is in the order of the terminations.", "The slab is bare and stoichiometric. A learned potential (PET-OMat) chose its cut and starting positions, from which r²SCAN relaxed it, with its middle held. A reconstruction may have been missed, and no other thickness was tried."], "structure": {"cell": {"a": 5.018, "b": 3.649, "c": 13.133, "beta": 90.07}, "sites": [["Ti", "2e", 0.1252, 0.25, 0.0842], ["Ti", "2e", 0.1288, 0.25, 0.5871], ["Ti", "2e", 0.3662, 0.25, 0.8399], ["Ti", "2e", 0.3715, 0.25, 0.3413], ["Ge", "2e", 0.847, 0.25, 0.7737], ["Si", "2e", 0.6423, 0.25, 0.0223], ["Si", "2e", 0.6446, 0.25, 0.5214], ["Si", "2e", 0.8465, 0.25, 0.2735]], "relaxed_in": "r²SCAN", "starting_structure": "an ordered model of a disordered alloy, made by putting other elements into a structure from the Materials Project or the Crystallography Open Database and relaxing it with the learned potential PET-OMat", "slab": {"atoms": 32, "thickness_A": 13.1, "surface_cell": {"a": 5.02, "b": 7.3, "gamma": 90.0}}}, "values": {"mean_surface_energy_J_per_m2": 2.29, "work_function_eV": [4.83, 4.38], "mean_tensile_surface_stress_averaged_over_directions_N_per_m": 2.2, "outer_atoms_move_out_from_slab_middle_A": [{"Ge": 0.06}, {"Ge": -0.05}]}, "ground_state": {"method": "r²SCAN", "program": "dft", "energy_above_hull_meV_per_atom": 14, "magnetic_order": "none"}, "notes_on_the_results": {"notes": ["Another cut of this face gives 2.28 J/m², as the mean of its two sides."]}, "run_times": {"this_property": ["The learned potential PET-OMat, first guess at the structure, which DFT may not use (16 atoms): 8 s on 4 vCPUs (Intel Xeon).", "The learned potential PET-OMat, screening and relaxations of candidate slabs, 3 runs (at most 112 atoms): from 41 s (1 face) to 3.9 min (15 faces) on 16 vCPUs, summing to 5.7 min.", "r²SCAN relaxation in a fixed cell, 5 runs (cell with vacuum): from 37 s (48 atoms, 30 k-points, 5 steps) to 81 s (80 atoms, 16 k-points, 6 steps) on 16 vCPUs, summing to 4.1 min.", "r²SCAN single point, 7 runs: from 23 s (16 atoms, 165 k-points, cell with vacuum) to 72 s (80 atoms, 33 k-points, cell with vacuum) on 16 vCPUs (AMD EPYC), summing to 5.1 min.", "r²SCAN single point, 2 runs (16 atoms): 3.3 min (975 k-points) and 6.3 min (891 k-points) on 4 vCPUs (Intel Xeon).", "Together these used 4.6 vCPU-hours.", "These runs were for 5 cuts of its faces together."]}}